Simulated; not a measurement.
{"formula": "Sr4SnS5", "space_group": "I4", "property": "dielectric response", "method": {"name": "r²SCAN perturbation theory for the field, and r²SCAN+rVV10 finite displacements for the vibrations, at 0 K", "program": "dft", "known_error": "In our tests against measurements, in r²SCAN, electronic permittivities of main-group and closed-shell compounds were typically 4% too high (65 crystals), and static ones from 20 to 40 were 16% off (20, mostly measured at room temperature)."}, "notes": ["The indices and the reflectance, at normal incidence, hold well below the gap and above the vibrations, and the polarisability is by Clausius and Mossotti's relation. A single permittivity is a mean over directions, and the single index and the reflectance follow from the mean electronic permittivity. The principal indices are listed lowest first, and the birefringence is their spread.", "Tensors have x along a and y in the plane of a and b, and a Born tensor is that of the atom at its site's listed position, with a row for each direction of the field. An element's sites are numbered in the structure's order.", "The listed frequencies are harmonic, at Γ and transverse, with each degenerate set given once. Stability away from Γ wasn't calculated.", "The static permittivity is for a cell that keeps its shape, so it leaves out any part from a piezoelectric strain.", "The values leave out spin–orbit coupling.", "The remaining notes are on the crystal's structure and ground state.", "The gap in r²SCAN+rVV10 is typically 20 to 30% too narrow, by our tests."], "values": {"static_permittivity": 20.4, "electronic_permittivity": 5.42, "ionic_permittivity": 15.0, "refractive_index": 2.33, "principal_refractive_indices": [2.3, 2.3, 2.382], "birefringence": 0.082, "reflectance_below_the_gap": 0.159, "electronic_polarisability_Å3_per_formula_unit": 38.3, "static_permittivity_tensor": [[24.1, 0, 0], [0, 24.1, 0], [0, 0, 13.0]], "electronic_permittivity_tensor": [[5.29, 0, 0], [0, 5.29, 0], [0, 0, 5.68]], "born_charges_e": [{"site": "Sr", "mean": 2.39, "tensor": [[2.56, 0.07, -0.02], [0.06, 2.21, -0.05], [-0.06, -0.21, 2.4]]}, {"site": "Sn", "mean": 3.31, "tensor": [[3.55, -0.02, 0], [0.02, 3.55, 0], [0, 0, 2.83]]}, {"site": "S1", "mean": -2.6, "tensor": [[-1.99, 0.08, 0], [-0.08, -1.99, 0], [0, 0, -3.83]]}, {"site": "S2", "mean": -2.57, "tensor": [[-2.42, -0.31, 0.01], [-0.29, -3.13, 0.03], [-0.06, -0.18, -2.15]]}], "infrared_active_frequencies_cm-1": [62, 79, 101, 113, 131, 137, 152, 185, 197, 203, 212, 212, 226, 227], "permittivity_that_each_adds": [7.11, 0.34, 0.12, 0.05, 0.06, 0.07, 3.85, 0.1, 1.58, 0.67, 0.64, 0.2, 0.12, 0.1], "other_optical_frequencies_cm-1": [99, 111, 143, 192, 212, 232], "highest_polar_longitudinal_frequency_cm-1": 290}, "structure": {"cell": {"a": 9.461, "c": 6.015}, "sites": [["Sr", "8c", 0.1014, 0.2993, 0], ["Sn", "2a", 0, 0, 0.4887], ["S", "2a", 0, 0, 0.0578], ["S", "8c", 0.0999, 0.3, 0.4983]], "relaxed_in": "r²SCAN+rVV10", "starting_structure": "a calculated one from the Alexandria database"}, "ground_state": {"method": "r²SCAN+rVV10", "program": "dft", "energy_above_hull_meV_per_atom": 24, "magnetic_order": "none"}, "notes_on_the_results": {"notes": ["Of the 15.0 that the ions add to the mean permittivity, 7.11 comes from the vibration at 62 cm⁻¹ (kinetic energy 69% Sn, 18% Sr and 13% S), 3.85 from that at 152 cm⁻¹ (72% S and 27% Sr) and 1.58 from that at 197 cm⁻¹ (77% S and 21% Sr). The polar vibrations' mean frequency, weighted by what each adds and taken over inverse squares, is 83 cm⁻¹.", "The lowest optical vibration's kinetic energy is 69% Sn, 18% Sr and 13% S, and the highest one's 96% S."]}, "run_times": {"this_property": ["r²SCAN+rVV10 finite-difference Γ-point phonons with their ground state (10 atoms, 48 k-points): 59 s on 16 vCPUs (Intel Xeon).", "r²SCAN DFPT permittivity and Born charges with their ground state (10 atoms, 48 k-points, 192-point k-mesh for the density and further k-points of its own for the field's response): 54 s on 16 vCPUs (AMD EPYC).", "Together these used 30 vCPU-minutes."]}}